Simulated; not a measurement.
{"formula": "Pr2MgPtO6", "space_group": "P2_1/c", "property": "band gap", "method": {"name": "HSE06, without phonons or spin–orbit coupling, but for the values that name the coupling", "program": "our DFT code", "known_error": "We have no test on such crystals, and in our tests on nine compounds of Pd, Pt or Ir without moments, none an oxide, fluoride or chloride, HSE06 missed the measured gap by 0.3 eV on average, either way."}, "notes": ["If this gap lies between the filled and the empty d levels of Pt, excitations within that shell can absorb light far below it.", "Real 4f levels can lie within the gap, and absorb light below it.", "Coordinates of k are in the reciprocal axes of the conventional cell.", "The remaining notes are on the crystal's structure and ground state.", "Pr is calculated as trivalent, with its 4f electrons held in the core, so their moment and levels are left out. Its PAW file is pslibrary's, regenerated with an added f projector that was set by agreement with VASP.", "Pr's filled 4f level can really lie above the anions' bands, and narrow the gap greatly. Pr₂O₃'s measured optical gap is 3.9 eV (quoted by Boust et al., arXiv:2110.00400), while in our test HSE06 gave 5.3 with Pr's 4f shell frozen.", "The ground state's values with spin–orbit coupling are our DFT code's without it, plus the changes that VASP finds in r²SCAN, since our DFT code can't add it with our PAW files that hold 4f electrons in the core."], "caution": "The crystal's structure or ground state is in some doubt; see the notes after the results.", "values": {"band_gap_eV": 3.89, "gap_type": "direct", "valence_top_at": "zone-boundary point k = (0.5, 0.5, −0.5)", "conduction_bottom_at": "zone-boundary point k = (0.5, 0.5, −0.5)", "least_direct_gap_eV": 3.89, "band_gap_with_spin_orbit_eV": 3.79, "least_direct_gap_with_spin_orbit_eV": 3.79}, "structure": {"cell": {"a": 5.52, "b": 5.681, "c": 9.609, "beta": 124.99}, "sites": [["Pr", "4e", 0.2629, 0.0539, 0.7497], ["Mg", "2a", 0, 0, 0], ["Pt", "2d", 0.5, 0, 0.5], ["O", "4e", 0.1636, 0.0231, 0.2518], ["O", "4e", 0.2543, 0.7051, 0.0468], ["O", "4e", 0.3453, 0.2094, 0.0473]], "relaxed_in": "r²SCAN", "starting_structure": "a calculated one from the Materials Project"}, "ground_state": {"method": "r²SCAN", "program": "our DFT code", "energy_above_hull_meV_per_atom": 0, "band_gap_eV": 2.6, "band_gap_with_spin_orbit_eV": 2.49, "magnetic_order_without_4f_moments": "none"}, "notes_on_the_results": {"notes": ["The gap with spin–orbit coupling is HSE06's, less the 0.10 eV that the coupling takes from the gap in VASP's r²SCAN on this structure. That is only an estimate, and may be too wide, since VASP's band edges weren't searched for. The least direct gap with it is estimated in the same way. The coupling can't be added in our DFT code, since our PAW files with 4f electrons in the core are only scalar-relativistic.", "The remaining notes are on the crystal's structure and ground state.", "The ground state's band edges weren't searched for again with spin–orbit coupling, so its gap with that may be too wide."]}, "run_times": {"this_property": ["Our DFT code, HSE06 single point with band energies (20 atoms, 32 k-points, bands at 1 k-point): 1.7 min on 16 vCPUs (Intel Xeon)."]}}